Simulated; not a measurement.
{"fragment": "SiH3SiHSiH3", "formula": "Si3H7", "face": "PtSi(011)", "about": "Part of a network of reactions for the thermal atomic layer deposition of PtSi on itself. The slab was cut from the crystal at rev-vdW-DF2's lattice (a = 5.657, b = 3.626, c = 5.967 Å), and is 8.2 Å thick, with its lowest 50% of atoms held and Si outermost. In rev-vdW-DF2 it had the lowest surface energy of 37 endings of 9 low-index faces that aren't polar, each in its smallest cell, at chemical potentials midway between those of the film's equilibria with its two neighbouring solids. In rev-vdW-DF2's tests of this slab with Cl, CO and an adatom, a finer k-mesh than the energies' moved an energy of adsorption by up to 0.02 eV (1.4%), and more held layers by 0.11 eV (9.7%), where the percentages are of those energies' mean size.", "method": "Plane-wave PAW DFT. rev-vdW-DF2 made the structures and vibrations, from starts that learned potentials proposed, and r²SCAN+rVV10, optB88-vdW and RPBE are single points on those structures. optB88-vdW is close kin to rev-vdW-DF2, so their agreement shows little, and RPBE has no dispersion, so it binds large fragments too weakly. A star marks what is adsorbed. Each fragment is alone in its cell on a clean face, where a film that grows is crowded and rough. Energies are electronic, with no zero-point energy unless they say so. The slab is Pt48Si48, with its lowest 48 atoms held, in a cell of 1.58 nm² by 25 Å, with a dipole correction. Its k-mesh is 2×2 shifted for structures and 2×2 shifted for energies, which are extrapolated from a Gaussian smearing of 0.2 eV. Each energy had a search for lower electronic states. rev-vdW-DF2's also tested for a magnet, and the other methods have spin only where it found one. Free molecules and solids were relaxed in rev-vdW-DF2 too, in cells and meshes of their own, and each method has one cutoff for them and the slab. Atoms count as bonded within 1.22 times the sum of their covalent radii plus 0.1 Å, and hollows of different stacking aren't told apart. Wavenumbers are with the slab held still, so by the reduced mass the stretch of a bond to one of its atoms is too low, by up to about half where that atom is much the lighter.", "search": "The learned potential PET-MAD relaxed 112 starts, which were made by docking it at random sites. It then tried 64 changes to the lowest. Another learned potential relaxed 144 more starts. DFT relaxed 5 of the proposed structures.", "known_errors": ["Against 9 binding energies of H, O and small molecules on Ru, Rh and Ir, derived from measurements, the mean absolute error was 0.33 eV (29% of the mean size) in rev-vdW-DF2, 0.49 (43%) in r²SCAN+rVV10, 0.33 (29%) in optB88-vdW and 0.29 (25%) in RPBE. In rev-vdW-DF2, all of them were too strong. RPBE's error is mostly that of NH₃ and two alkanes, which it binds too weakly or not at all. In rev-vdW-DF2, 7 differences between them of over 0.2 eV (0.61 on average) were 25% off, and 100% had the right sign. So rev-vdW-DF2 missed our pass mark (0.2 eV and 25%, with differences under 50% off and 85% right in sign). Trends between faces are barely tested. No measured case had a halogen, a precursor or a large ligand, or was on Mo or a compound.", "A random 75 early fragments were searched again, about three times as hard and from another seed. In rev-vdW-DF2 that found a state over 0.1 eV lower (3% of a mean formation energy) in 6 of them, by at most 0.8 eV. The larger ones among them had had about 50 to 65 starts on PET-MAD, where later ones have 112."], "first_starts_that_became_something_else_on_PET-MAD": {"SiH3SiSiH3* + H*": 3, "SiH3SiHSiH2* + H*": 1}, "formation_energy_eV": {"reaction": "3 SiH4(g) → SiH3SiHSiH3* + 2.5 H2(g)", "rev-vdW-DF2": -1.16, "r²SCAN+rVV10": -1.28, "optB88-vdW": -1.18, "RPBE": -0.35, "range": "0.93 eV, 94% of their mean size (0.12 eV without RPBE)", "signs": "agree"}, "in_rev-vdW-DF2": {"bonded": "Si to 1 Si", "bonds_to_the_slab_Å": {"Si5–Si(s)": [2.35]}, "own_bonds_Å": {"Si1–H2": 1.5, "Si1–H3": 1.49, "Si1–H4": 1.5, "Si1–Si5": 2.35, "Si5–H6": 1.5, "Si5–Si7": 2.35, "Si7–H8": 1.49, "Si7–H9": 1.5, "Si7–H10": 1.49}, "bader_charge_e": 0.15, "bader_charges_e": {"Si1": 1.97, "Si5": 0.67, "Si7": 1.99}, "work_function_eV": {"clean": 5.07, "with_it": 4.91}, "largest_move_of_a_slab_atom_Å": 0.05, "wavenumbers_cm-1": "34 43 48 83 95 114 127 143 255 383 409 429 481 489 537 628 665 819 843 899 906 907 910 2103 2131 2134 2145 2147 2153 2155", "poses_and_their_eV_above_it_on_the_structures_mesh": [["Si to 1 Si", 0.0], ["Si to 1 Si", 0.02]], "structure_Å": "Si1 0.00 0.00 3.16; H2 -0.56 -1.31 2.70; H3 1.41 0.12 2.68; H4 -0.03 0.05 4.65; Si5 -1.29 1.76 2.27; H6 -0.71 3.07 2.71; Si7 -3.55 1.60 2.89; H8 -4.32 2.78 2.37; H9 -3.64 1.57 4.38; H10 -4.13 0.35 2.33; Si(s) -0.95 1.60 -0.05"}, "run_times": ["a search for a fragment's poses with the learned potential PET-MAD (106 atoms): 419 s on 16 vCPUs (AMD EPYC).", "relaxations with a learned potential, and not DFT (106 atoms): 17 s on one shared H100.", "rev-vdW-DF2 relaxation of a slab, 6 runs (96 to 106 atoms): 43 to 632 s each on 16 vCPUs (AMD EPYC, Intel Xeon).", "rev-vdW-DF2 single point on a slab, with a search for lower electronic states, 3 runs (96 to 106 atoms): 25 to 359 s each on 16 vCPUs (AMD EPYC).", "r²SCAN+rVV10 single point on a slab, with a search for lower electronic states, 2 runs (96 to 106 atoms): 137 to 159 s each on 16 vCPUs (AMD EPYC).", "optB88-vdW single point on a slab, with a search for lower electronic states, 2 runs (96 to 106 atoms): 39 to 42 s each on 16 vCPUs (AMD EPYC).", "RPBE single point on a slab, with a search for lower electronic states, 2 runs (96 to 106 atoms): 25 to 106 s each on 16 vCPUs (AMD EPYC, Intel Xeon).", "rev-vdW-DF2 force constants of an adsorbate by finite differences in the DFT code, 2 runs (106 atoms): 515 to 545 s each on 16 vCPUs (AMD EPYC)."]}